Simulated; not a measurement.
{"material": "amorphous Ga₂O₃", "defect": "La in place of Ga", "method": "These results are calculated by density functional theory, in the hybrid HSE06 unless a key names another functional. The film is modelled by 6 periodic cells, with no surface, which were chosen from 8 for a low energy and a wide gap. First the learned potential PET-MAD-S 1.6 quenched them from the melt at about 50 K/ps, with springs to keep hot anions from pairing. r²SCAN then aged each by keeping whichever of over 100 local disturbances lowered it, and r²SCAN+rVV10 relaxed it to zero stress. Plain r²SCAN then relaxed its atoms once more. Each site is a random Ga atom of a cell. The film only relaxes about the defect, and isn't melted or annealed with it, so an impurity that was there during growth may be bonded otherwise. Our plane-wave PAW DFT code relaxed each charge at fixed volume and spin, first in r²SCAN (500 eV) from distorted starts and from the neighbouring charges' structures, and then in HSE06 (450 eV) from the best of those, at the k-point (¼, ¼, ¼), with Γ too for the band edges. Spin–orbit coupling and zero-point motion are left out. Charged cells have Kumagai and Oba's correction, and vertical levels that of Gake et al., both in our own code, with the film's dielectric constants from perturbation theory in r²SCAN, at Γ in one to three of its cells.", "known_error": "In our tests, mostly on vacancies, H and main-group guests in oxides and nitrides, a site's thermodynamic level in HSE06 moved by 0.05 eV in VASP at the same structures (root mean square), by 0.2 in a cell four times as large, and by 0.2 with 60% more starts, which moved a mean of six sites by 0.1. Most hardly moved, and a few by 1 eV or more. Those starts moved HSE06's vertical levels by 0.4 eV, and formation energies in both HSE06 and r²SCAN by 0.2, apart from two sites in Si₃N₄. Where we compared them, HSE06's gaps of such cells lay from about 1.5 eV under measured ones (SiO₂ and AlN) to about 1 over (Nb₂O₅), so whether a level near an edge is in a real film's gap isn't settled.", "check_against_measurements": "In HSE06, eleven vertical levels in amorphous oxides were 0.9 eV from measured absorption, photoemission and detrapping energies (root mean square), which misses our bar of 0.6, though an absorption also has the attraction that these leave out. The error in a change was 1.2 eV, against 2.1 for predicting none. HSE06's thermodynamic levels in two silicate glasses failed against redox potentials in melts: under 80% of pairs were in order, and changes were worse than predicting none. A melt compensates each charge and these cells don't, and the errors follow the defect's charge, by about 1 eV for each unit.", "definitions": "A level is the Fermi level at which two relaxed charges are equal in energy, whatever barrier lies between them. A vertical level keeps the atoms of its first charge, and has no attraction between electron and hole. Each method's edges are its own highest filled and lowest empty levels of the same cell with nothing added. They can be tail states, and they and the film's own traps can lie on the miscoordinated atoms that a fast quench leaves. U is the level at which a charge gains an electron less that at which it loses one. It is given only at sites where every carrier is on or beside the defect, and the spin on the La changes in both steps with no bond between anions made or broken, so its mean needn't be the difference of the mean levels. A carrier counts as spread if under about half of it lies in a sphere of 15 atoms' volume. So small a cell can't hold a shallow, hydrogen-like state. A state with no unpaired electron is spin-restricted. Each method has its own state of each charge, which is the lowest that it found, except that one with a spread carrier has to be 0.7 eV lower to count, and one with a carrier trapped elsewhere 0.5 eV. Charges that weren't tried can be lower, as the film itself can trap further carriers. A bond is any contact within 0.45 Å of the covalent radii's sum that no third atom bridges at over 80°. Formation energies have the Fermi level at the method's own valence edge, and exchange atoms with double hcp La and α-Ga. They leave out what the glass itself gained, where undoing the defect shows a gain. If the La held all the change, its formal valence would be the charge plus 3. An atom's spin or share is that in its Voronoi cell.", "charges_tried": ["+1", "0", "−1"], "site": "1 of 6", "place_angstrom": [6.22, 7.37, 7.66], "bonds_of_the_Ga_that_was_there_in_r2scan": "O at 1.96, O at 1.96, O at 1.99, O at 1.99, O at 2.02, O at 2.06 Å", "the_host_cells_atoms_by_number_of_bonds_in_r2scan": {"Ga": {"4": 16, "5": 20, "6": 6}, "O": {"2": 1, "3": 50, "4": 12}}, "structure_before_relaxing_made_from_the_r2scan_host": {"lattice_angstrom": [[11.111, 0.098, 0.059], [0.102, 10.433, 0.263], [0.052, 0.265, 10.515]], "positions_angstrom": {"Ga1": [1.2, 8.9, 10.68], "Ga2": [6.72, 6.31, 1.29], "Ga3": [4.69, 10.46, 4.02], "Ga4": [2.4, 1.36, 5.32], "Ga5": [0.75, 6.71, 3.29], "Ga6": [3.93, 7.1, 3.35], "Ga7": [7.64, 6.76, 4.57], "Ga8": [7.87, 10.58, 6.47], "Ga9": [4.87, 10.24, 7.3], "Ga10": [8.64, 5.41, 9.49], "Ga11": [9.61, 8.95, 4.11], "Ga12": [8.02, 1.93, 9.23], "Ga13": [0.39, 2.63, 6.72], "Ga14": [7.77, 4.08, 3.4], "Ga15": [0.97, 6.97, 7.98], "Ga16": [3.79, 9.96, 0.9], "Ga17": [10.51, 0.43, 1.22], "Ga18": [8.23, 3.24, 6.55], "Ga19": [3.12, 8.26, 6.11], "Ga20": [4.16, 3.68, 3.56], "Ga21": [2.59, 4.76, 1.36], "Ga22": [4.3, 7.14, -0.04], "Ga23": [2.93, 4.66, 9.01], "Ga24": [0.08, 9.61, 6.34], "Ga25": [8.02, 1.29, 3.11], "Ga26": [6.53, 9.09, 2.54], "Ga27": [5.93, 2.19, 5.08], "Ga28": [11.17, 5.56, 0.23], "Ga29": [2.01, 1.66, 2.13], "Ga30": [10.14, 5.52, 5.84], "Ga31": [9.03, 7.78, 7.33], "Ga32": [10.0, 10.26, 9.36], "Ga33": [2.04, 0.91, 8.44], "Ga34": [4.84, 1.81, 9.4], "Ga35": [6.63, 9.51, 9.96], "Ga36": [2.34, 5.07, 5.67], "Ga37": [6.11, 4.3, 9.17], "Ga38": [0.19, 2.93, 9.98], "Ga39": [1.76, 9.59, 3.54], "Ga40": [5.45, 4.99, 6.27], "Ga41": [9.3, 7.79, 1.32], "O42": [0.67, 5.65, 4.84], "O43": [8.42, 4.74, 5.06], "O44": [9.87, 1.63, 9.94], "O45": [1.35, 1.06, 3.73], "O46": [4.57, 8.45, 7.22], "O47": [9.44, 6.3, 0.33], "O48": [6.98, 5.29, 10.53], "O49": [6.32, 3.35, 6.48], "O50": [10.19, 9.11, 7.94], "O51": [9.38, 10.47, 2.79], "O52": [3.31, 0.21, 2.27], "O53": [7.96, 6.62, 8.27], "O54": [5.05, 6.97, 1.65], "O55": [0.92, 10.22, 9.39], "O56": [5.86, 0.36, 5.68], "O57": [6.41, 2.52, 10.02], "O58": [6.35, 0.44, 2.95], "O59": [6.27, 6.57, 5.77], "O60": [1.62, 4.32, 10.32], "O61": [8.36, 1.51, 7.41], "O62": [7.78, 8.47, 3.81], "O63": [10.22, 7.58, 2.89], "O64": [8.16, 10.44, 9.82], "O65": [10.25, 4.5, 9.85], "O66": [0.38, 8.89, 4.62], "O67": [3.64, 5.74, 10.38], "O68": [8.52, 2.85, 2.34], "O69": [0.92, 5.52, 1.83], "O70": [4.03, 4.3, 5.38], "O71": [4.33, 3.49, 8.84], "O72": [3.28, 6.74, 5.17], "O73": [3.1, 8.75, 10.64], "O74": [2.18, 5.53, 7.55], "O75": [7.44, 8.9, 7.27], "O76": [5.54, 0.32, 8.58], "O77": [3.28, 0.93, 7.07], "O78": [2.23, 7.81, 2.95], "O79": [1.09, 9.78, 1.73], "O80": [7.93, 3.86, 8.5], "O81": [5.6, 9.77, 0.94], "O82": [10.49, 6.39, 7.51], "O83": [9.42, 10.05, 5.62], "O84": [0.97, 7.19, 9.83], "O85": [3.13, 3.08, 2.04], "O86": [3.21, 1.14, 9.99], "O87": [0.48, 1.89, 1.13], "O88": [9.24, 7.21, 5.5], "O89": [3.11, 9.82, 5.07], "O90": [5.81, 7.92, 9.49], "O91": [5.99, 3.47, 3.66], "O92": [4.11, 1.82, 4.41], "O93": [7.49, 8.07, 1.14], "O94": [7.46, 5.83, 2.9], "O95": [3.5, 5.32, 2.93], "O96": [1.15, 2.55, 8.43], "O97": [0.75, 0.82, 6.42], "O98": [10.28, 9.09, 0.47], "O99": [5.37, 5.64, 8.01], "O100": [1.76, 3.19, 5.65], "O101": [7.83, 1.84, 4.92], "O102": [1.56, 8.43, 7.06], "O103": [5.03, 8.63, 3.61], "O104": [10.06, 3.75, 6.6], "La105": [6.22, 7.37, 7.66]}}, "gap_in_hse06_ev": 3.86, "gap_in_r2scan_ev": 2.68, "levels": [{"charges": "+1/0", "above_valence_edge_in_hse06_ev": 0.69, "below_conduction_edge_in_hse06_ev": 3.18, "above_valence_edge_in_r2scan_ev": -0.01, "notes_on_hse06": ["Here the spin changes on the atoms beside the La, and hardly on the La itself."]}, {"charges": "0/−1", "above_valence_edge_in_hse06_ev": null, "below_conduction_edge_in_hse06_ev": null, "notes_on_hse06": ["Here there is no value, as a carrier is spread over the cell at charge −1."]}], "vertical_levels": [{"from_charge": "+1", "to_charge": "0", "above_valence_edge_in_hse06_ev": 2.32, "below_conduction_edge_in_hse06_ev": 1.55}], "states_in_hse06": [{"charge": "+1", "unpaired_electrons": 1, "carriers": "on or beside the defect", "lowest_of_the_charges_tried_at_fermi_levels": "below 0.69 eV", "formation_energy_in_r2scan_ev": -2.72, "correction_included_in_hse06_ev": 0.35, "bonds_of_the_added_La": "O at 2.27, O at 2.30, O at 2.36, O at 2.38, O at 2.38, O at 2.39 Å", "atoms_with_most_spin": [{"atom": "O75", "spin": 0.65, "from_the_added_atom_angstrom": 2.4, "bonds": "Ga at 1.91, Ga at 2.09, La at 2.36 Å"}, {"atom": "O50", "spin": 0.3, "from_the_added_atom_angstrom": 4.3, "bonds": "Ga at 1.86, Ga at 1.87, Ga at 2.01 Å"}], "other_minima": [{"uncorrected_energy_over_this_in_hse06_ev": 0.05, "unpaired_electrons": 1}, {"uncorrected_energy_over_this_in_hse06_ev": 0.34, "unpaired_electrons": 1}], "unpaired_electrons_tried_in_either_method": [1], "starts": {"HSE06": 4, "r²SCAN": 10}, "largest_force_ev_per_angstrom": 0.039, "relaxed_positions_of_atoms_that_moved_over_0.15_angstrom": {"Ga2": [6.66, 6.38, 1.17], "Ga7": [7.8, 6.58, 4.36], "Ga8": [8.06, 10.74, 6.43], "Ga9": [4.8, 10.51, 7.35], "Ga14": [7.83, 4.05, 3.17], "Ga18": [8.29, 3.19, 6.73], "Ga19": [2.98, 8.38, 6.08], "Ga27": [6.06, 2.08, 4.96], "Ga30": [10.22, 5.48, 5.66], "Ga31": [9.29, 7.55, 7.36], "Ga34": [4.82, 1.8, 9.57], "Ga35": [6.58, 9.54, 10.12], "Ga40": [5.54, 4.8, 6.12], "O43": [8.65, 4.84, 4.69], "O46": [4.23, 8.78, 7.34], "O49": [6.46, 3.24, 6.39], "O53": [8.12, 6.58, 8.3], "O56": [6.02, 0.35, 5.84], "O59": [6.25, 6.27, 5.3], "O61": [8.54, 1.49, 7.5], "O68": [8.51, 2.74, 2.18], "O72": [3.36, 6.79, 5.29], "O75": [7.89, 9.1, 7.41], "O77": [3.23, 1.15, 7.06], "O81": [5.51, 9.82, 1.06], "O82": [10.67, 6.27, 7.42], "O90": [5.79, 7.93, 9.66], "O94": [7.54, 5.79, 2.64], "O99": [5.46, 5.41, 7.86], "La105": [6.15, 7.5, 7.33]}}, {"charge": "0", "unpaired_electrons": 0, "lowest_of_the_charges_tried_at_fermi_levels": "above 0.69 eV", "formation_energy_in_r2scan_ev": -2.73, "bonds_of_the_added_La": "O at 2.25, O at 2.29, O at 2.30, O at 2.39, O at 2.41, O at 2.42 Å", "unpaired_electrons_tried_in_either_method": [0], "starts": {"HSE06": 1, "r²SCAN": 7}, "largest_force_ev_per_angstrom": 0.012, "relaxed_positions_of_atoms_that_moved_over_0.15_angstrom": {"Ga6": [3.99, 7.07, 3.5], "Ga7": [7.75, 6.6, 4.42], "Ga9": [4.76, 10.53, 7.33], "Ga19": [2.96, 8.38, 6.1], "Ga22": [4.3, 7.15, 0.14], "Ga27": [5.99, 2.09, 4.96], "Ga34": [4.86, 1.8, 9.58], "Ga40": [5.5, 4.78, 6.13], "O46": [4.13, 8.84, 7.42], "O49": [6.36, 3.19, 6.41], "O54": [5.13, 6.95, 1.79], "O59": [6.15, 6.25, 5.24], "O71": [4.31, 3.46, 9.08], "O72": [3.38, 6.79, 5.35], "O75": [7.65, 9.04, 7.23], "O77": [3.22, 1.2, 7.07], "O90": [5.76, 7.94, 9.64], "O94": [7.68, 5.75, 2.73], "O99": [5.4, 5.36, 7.87], "O102": [1.41, 8.39, 7.01], "La105": [6.0, 7.5, 7.3]}}, {"charge": "−1", "unpaired_electrons": 1, "carriers": "some spread over the cell", "bonds_of_the_added_La": "O at 2.25, O at 2.29, O at 2.30, O at 2.39, O at 2.41, O at 2.42 Å", "atoms_with_most_spin": [{"atom": "Ga23", "spin": 0.02, "from_the_added_atom_angstrom": 4.6, "bonds": "O at 1.83, O at 1.86, O at 1.88, O at 1.90 Å"}], "unpaired_electrons_tried_in_either_method": [1], "starts": {"HSE06": 2, "r²SCAN": 8}, "largest_force_ev_per_angstrom": 0.011, "relaxed_positions_of_atoms_that_moved_over_0.15_angstrom": {"Ga6": [3.99, 7.08, 3.5], "Ga7": [7.76, 6.59, 4.42], "Ga9": [4.77, 10.54, 7.34], "Ga19": [2.97, 8.39, 6.1], "Ga22": [4.29, 7.14, 0.13], "Ga27": [6.0, 2.09, 4.95], "Ga34": [4.87, 1.79, 9.62], "Ga40": [5.5, 4.78, 6.13], "O46": [4.14, 8.85, 7.42], "O49": [6.36, 3.19, 6.41], "O54": [5.12, 6.95, 1.79], "O59": [6.16, 6.25, 5.24], "O71": [4.32, 3.45, 9.07], "O72": [3.39, 6.8, 5.35], "O75": [7.65, 9.04, 7.24], "O77": [3.22, 1.21, 7.07], "O90": [5.76, 7.93, 9.64], "O94": [7.68, 5.76, 2.72], "O99": [5.4, 5.37, 7.88], "O102": [1.41, 8.4, 7.01], "La105": [6.0, 7.51, 7.3]}}]}